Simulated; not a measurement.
{"formula": "Sr2MgAl2", "space_group": "Immm", "property": "orbital make-up of the electronic states", "method": {"name": "r²SCAN, with Löwdin's projections of the states", "program": "our DFT code", "known_error": "In our tests on 61 crystals, our DFT code and VASP agreed within 0.05 eV on a centre and 1 point on a share nine times in ten, but another choice of orbitals often changes a share by 10 to 60% of itself, and typically moves a centre by 0.1 eV, or by 0.3 for an early metal's d and 0.7 for a metal's p."}, "notes": ["Our DFT code projects the states on free atoms' orbitals, made orthogonal by Löwdin's method, and our own script averages over energy, so counts and shares are approximate.", "A shell's centre is the mean energy of the middle 80% of its filled states, over all its element's atoms, and its marks are the means around their 10% and 90% points. Its count includes its share of the bonds, so a formally empty shell has one too.", "Energies are from the Fermi level, and states are counted down to −17 eV. A shell may have gaps between its marks, so its centre is a mean and needn't be a level. Weight in a distant band can pull a mark far out, and the centre too.", "Densities of states are of both spins, and are converged to about 5%, except beside narrow peaks and in dips. Those at the Fermi level are averaged over about 0.1 eV, so beside a steep edge they take in its tail.", "The rest of the states lies in shells that aren't named, such as most elements' outer s, or in no orbital, as between the atoms. Most metals' empty p shells aren't projected on, so their neighbours' counts and shares take in part of that weight.", "The empty d shell of Sr is projected on for the shares, and not for the counts.", "The d shell of Sr is wide enough to take in part of the neighbours' states, so its weight at the Fermi level can be too high."], "caution": "The crystal's structure or ground state is in some doubt; see the notes after the results.", "values": {"filled_shells": {"Al 3p": {"electrons_per_atom": 3.0, "centre_eV": -1.7, "lower_mark_eV": -4.4, "upper_mark_eV": -0.4}}, "states_at_the_fermi_level_per_eV_per_atom": 0.56, "mean_states_per_eV_per_atom_in_ranges_from_the_fermi_level": {"−1.5 to 0 eV": 0.6, "−0.3 to 0 eV": 0.51, "0 to 0.3 eV": 0.66, "0 to 1.5 eV": 0.67}, "shares_at_the_fermi_level_percent": {"Sr 4d": 44, "Al 3p": 38, "the rest": 18}, "states_at_the_fermi_level_per_eV_per_atom_of_its_element": {"Sr 4d": 0.62, "Al 3p": 0.53}}, "structure": {"cell": {"a": 4.863, "b": 5.987, "c": 10.409}, "sites": [["Sr", "4i", 0, 0, 0.3035], ["Mg", "2b", 0, 0.5, 0.5], ["Al", "4g", 0, 0.2628, 0]], "relaxed_in": "r²SCAN", "starting_structure": "a calculated one from the Alexandria database"}, "ground_state": {"method": "r²SCAN", "program": "our DFT code", "energy_above_hull_meV_per_atom": 78, "magnetic_order": "ferromagnetic", "kind_of_order_is_decided_in_this_method": false}, "notes_on_the_results": {"notes": ["Within 1.5 eV of the Fermi level the density of states, per eV and atom and averaged over about 0.1 eV, is highest (0.86) at +0.45 eV. It stays above half of that from −2.03 to +1.38 eV, which reaches beyond those 1.5 eV. Within 1.5 eV of the Fermi level it is lowest (0.40) at +1.45 eV.", "The remaining notes are on the crystal's structure and ground state.", "The magnetic order is undecided, since the lowest states are too close to rank with confidence. DFT often gives a metal weak moments that the real one lacks, so this one's may not be real."]}, "run_times": {"this_property": ["Our DFT code, r²SCAN single point with density of states, 2 runs (5 atoms, 8×8×8 k-mesh, 15×15×15 k-mesh for the density of states, spin-polarised): 47 to 51 s each on 16 vCPUs (Intel Xeon).", "Of these, the runs added for the analysis of the shells (methods run: r²SCAN) used 14 vCPU-minutes.", "Of these, the runs added for the analysis of the Fermi level (methods run: r²SCAN) used 13 vCPU-minutes.", "A calculation may also rest on runs that weren't added for it."]}}